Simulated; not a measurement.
{"formula": "C7H7N5O2S", "space_group": "P-1", "property": "spin–orbit splittings at the band edges", "method": {"name": "r²SCAN with spin–orbit coupling", "program": "dft", "known_error": "In our tests on 11 semiconductors with no atom heavier than tellurium, r²SCAN's split-off energies were typically 5% under the measured ones (in Carrier and Wei, arXiv:cond-mat/0403409), while its gaps are usually too narrow, and its spin splittings have had only one test against measurement (Sakano et al., arXiv:1205.3005)."}, "notes": ["The bands, and so the gap, were made self-consistent with spin–orbit coupling, with no atom moved.", "The crystal has an inversion, which with time reversal keeps every level twofold, so no band's spins are split.", "Coordinates of k are in the reciprocal axes of the conventional cell.", "The remaining notes are on the crystal's structure and ground state.", "In a crystal of molecules, the gap in r²SCAN+rVV10 was typically 35 to 45% narrower than by G₀W₀ in our tests."], "structure": {"cell": {"a": 6.78, "b": 7.105, "c": 10.136, "alpha": 88.13, "beta": 99.82, "gamma": 110.35}, "sites": [["C", "2i", -0.0007, 0.3205, 0.2181], ["C", "2i", 0.0129, 0.2501, 0.0941], ["C", "2i", 0.1528, 0.7724, 0.0123], ["C", "2i", 0.1759, 0.6303, 0.7635], ["C", "2i", 0.3284, 0.7229, 0.9945], ["C", "2i", 0.3399, 0.6518, 0.8712], ["C", "2i", 0.4053, 0.7227, 0.3609], ["H", "2i", 0.1447, 0.8281, 0.1087], ["H", "2i", 0.1492, 0.2097, 0.0823], ["H", "2i", 0.1363, 0.6785, 0.4413], ["H", "2i", 0.1877, 0.5789, 0.6667], ["H", "2i", 0.2842, 0.9268, 0.4127], ["H", "2i", 0.4574, 0.7397, 0.0773], ["H", "2i", 0.4762, 0.6138, 0.8564], ["O", "2i", 0.1233, 0.3576, 0.4762], ["O", "2i", 0.2821, 0.1784, 0.3447], ["N", "2i", 0.1526, 0.1693, 0.7614], ["N", "2i", 0.2649, 0.7787, 0.4093], ["N", "2i", 0.2853, 0.1545, 0.7145], ["N", "2i", 0.4023, 0.542, 0.3334], ["N", "2i", 0.4194, 0.1123, 0.6644], ["S", "2i", 0.2067, 0.3431, 0.3554]], "relaxed_in": "r²SCAN+rVV10", "starting_structure": "a measured one from the Crystallography Open Database"}, "values": {"r²SCAN_gap_without_the_coupling_eV": 3.92, "r²SCAN_gap_with_the_coupling_eV": 3.92, "valence_top_at": "zone-boundary point k = (0.5, 0, 0)", "conduction_bottom_at": "near k = (0.08, 0.33, 0.08)", "valence_spin_splitting_meV": 0, "valence_spin_splitting_coefficient_α_eV_Å": 0, "conduction_spin_splitting_meV": 0, "conduction_spin_splitting_coefficient_α_eV_Å": 0}, "ground_state": {"method": "r²SCAN+rVV10", "program": "dft", "energy_above_hull_meV_per_atom": 310, "magnetic_order": "none"}, "notes_on_the_results": {"notes": ["Without the coupling, neither edge is a threefold level that lies clear of the other bands, so no split-off energy is given.", "The remaining notes are on the crystal's structure and ground state.", "Its volume ends 7% smaller than in the measured structure from which it began. The calculation leaves out thermal and zero-point expansion."]}, "run_times": {"this_property": ["r²SCAN single point, 2 runs (44 atoms): 9 s (24 k-points) and 29 s (90 k-points) on 16 vCPUs (Intel Xeon).", "r²SCAN single point with band energies, 3 runs (44 atoms, 24 k-points): from 19 s (bands at 30 k-points) to 28 s (bands at 88 k-points) on 16 vCPUs (Intel Xeon), summing to 69 s.", "r²SCAN+SOC single point with band energies (44 atoms, 24 k-points, with a search for the band edges over many further k-points): 40 s on 16 vCPUs (Intel Xeon).", "Together these used 39 vCPU-minutes."]}}